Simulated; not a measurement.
{"material": "amorphous Y₀.₉Al₀.₁O₁.₅ on Si", "family": "amorphous insulators on silicon, germanium and other cubic channels", "design": {"channel": "Si", "host": "Y", "guest": "Al", "share": 0.1, "nitrogen": 0}, "what": "one cell of amorphous Y₀.₉Al₀.₁O₁.₅", "formula": "Al4Y36O60", "method": "Quenched from the melt with the learned potential PET-MAD, which also gave the vibrations, and relaxed with its cell in r²SCAN (our DFT code). The gap with vibrations is from one snapshot, so its difference from the gap at rest is noisy. A gap is at Γ. It passes over one filled level for every 20 anions, and up to as many empty ones that are spread over fewer than ten atoms. The optical permittivity is from r²SCAN in VASP.", "check_against_measurements": {"summary": "This method failed its check, against internal photoemission from one group on 12 channels and photoemission from seven groups on silicon. Between channels, a change in the insulator's conduction edge over the channel's valence edge was 0.68 eV off (root mean square), where 0.5 was allowed and predicting no change gives 0.70. A change of insulator was 0.69 eV off for electrons, against 0.64, and 0.87 for holes, against 0.92. Without silica, both were about twice as far off as predicting no change. Against internal photoemission, the conduction edges of insulators other than silica lay 0.5 eV too low on silicon, on average, and 0.5 eV too high on germanium. Barriers for holes were 0.7 eV too high on average, and Al₂O₃'s and HfO₂'s on silicon 0.9 to 2.3 eV too high. Nine of the alloy channels weren't compared, SiGe among them. The channel's gap, which the barrier for electrons subtracts, is unchecked, as are the density, the permittivity and the bonds.", "properties": {}}, "caveats": ["By our own rule, a cell is partly crystallised if its cations' strongest Bragg peak is over half a perfect crystal's. Glassy ones have 0.15 to 0.4 of it, and some lie between.", "The hybrid's gaps of these glasses can miss those of real films by about 2 eV either way. Silica's is 9.9 eV against a measured 8.9 (Afanas'ev and Stesmans, 2000)."], "quench_ps": 14.1, "partly_crystallised": false, "density_g_cm3": 4.923, "optical_permittivity_zz": 3.773, "gap_ev": {"r2scan": 4.588, "hse06": 5.551, "dielectric_dependent_pbe0": 6.423, "dielectric_dependent_pbe0_with_vibrations": 6.22}, "cations": {"Al": {"anions_around": 4.0, "median_bond_angstrom": 1.764}, "Y": {"anions_around": 6.361, "median_bond_angstrom": 2.291}}, "largest_force_left_ev_angstrom": 0.038, "structure_from_learned_potential": {"lattice_angstrom": [[11.32, 0.0, 0.0], [0.0, 11.32, 0.0], [0.0, 0.0, 11.32]], "sites_fractional": [["O", 0.154, 0.4981, 0.4164], ["Y", 0.1254, 0.3006, 0.3482], ["Y", 0.0947, 0.2198, 0.9811], ["O", 0.9963, 0.1045, 0.1118], ["Y", 0.5694, 0.9596, 0.4988], ["O", 0.9315, 0.3394, 0.3308], ["Y", 0.8013, 0.2231, 0.8615], ["Y", 0.8336, 0.1894, 0.4514], ["O", 0.72, 0.2316, 0.0396], ["Y", 0.3243, 0.4451, 0.5415], ["Y", 0.2278, 0.5467, 0.2303], ["O", 0.6201, 0.5456, 0.9654], ["O", 0.2716, 0.9147, 0.1354], ["O", 0.0242, 0.8545, 0.1369], ["O", 0.0292, 0.6719, 0.5447], ["Y", 0.9448, 0.5207, 0.9879], ["O", 0.1481, 0.343, 0.1453], ["O", 0.8555, 0.7085, 0.023], ["Y", 0.5916, 0.2367, 0.6298], ["O", 0.5676, 0.9622, 0.2948], ["O", 0.272, 0.1242, 0.9941], ["Y", 0.3996, 0.8516, 0.27], ["O", 0.66, 0.7869, 0.4459], ["O", 0.2514, 0.1438, 0.2912], ["O", 0.7739, 0.0188, 0.8583], ["O", 0.7619, 0.9504, 0.1211], ["O", 0.4027, 0.6099, 0.8357], ["O", 0.1715, 0.3108, 0.8291], ["O", 0.0225, 0.1252, 0.3875], ["Y", 0.2284, 0.7588, 0.4904], ["Y", 0.8112, 0.4481, 0.646], ["Y", 0.1197, 0.0078, 0.2325], ["O", 0.3708, 0.9136, 0.4568], ["O", 0.784, 0.5735, 0.4981], ["O", 0.2076, 0.8066, 0.6832], ["O", 0.5772, 0.7877, 0.8862], ["Y", 0.9155, 0.9552, 0.9974], ["O", 0.1841, 0.5328, 0.6642], ["Y", 0.165, 0.9703, 0.7815], ["Y", 0.337, 0.272, 0.1472], ["O", 0.8565, 0.7057, 0.2875], ["O", 0.6416, 0.5962, 0.6976], ["O", 0.2103, 0.2752, 0.5225], ["Y", 0.2546, 0.4883, 0.8542], ["Al", 0.9409, 0.7237, 0.1573], ["O", 0.885, 0.5628, 0.8012], ["Y", 0.3042, 0.1005, 0.4943], ["Y", 0.8623, 0.0046, 0.6827], ["Y", 0.5541, 0.3215, 0.3646], ["O", 0.0565, 0.0322, 0.6211], ["Y", 0.3617, 0.2206, 0.8316], ["Y", 0.0811, 0.2392, 0.6716], ["O", 0.1263, 0.9078, 0.403], ["Y", 0.538, 0.4702, 0.8043], ["O", 0.0484, 0.8446, 0.8836], ["O", 0.5223, 0.2586, 0.1831], ["Y", 0.8531, 0.7553, 0.4988], ["Y", 0.6271, 0.0906, 0.1548], ["O", 0.989, 0.4028, 0.5853], ["O", 0.0155, 0.0886, 0.8584], ["O", 0.4922, 0.0139, 0.0268], ["O", 0.8228, 0.4484, 0.1303], ["Y", 0.7423, 0.6954, 0.8385], ["Y", 0.6914, 0.8182, 0.2418], ["O", 0.1085, 0.6031, 0.9033], ["O", 0.5399, 0.1597, 0.7986], ["Al", 0.0257, 0.9964, 0.4748], ["O", 0.3927, 0.374, 0.7168], ["Y", 0.8222, 0.4999, 0.3208], ["Y", 0.0374, 0.6988, 0.7484], ["Y", 0.6338, 0.4034, 0.0964], ["Al", 0.3424, 0.985, 0.0149], ["Y", 0.877, 0.2582, 0.1603], ["Y", 0.4004, 0.7696, 0.7297], ["O", 0.3016, 0.6257, 0.0668], ["O", 0.052, 0.6152, 0.1436], ["O", 0.3123, 0.8819, 0.9005], ["O", 0.7193, 0.3286, 0.5045], ["Y", 0.5821, 0.6114, 0.512], ["O", 0.9354, 0.3241, 0.9593], ["O", 0.2726, 0.1085, 0.6961], ["Y", 0.5827, 0.9792, 0.8503], ["O", 0.2858, 0.705, 0.3171], ["O", 0.737, 0.191, 0.2878], ["O", 0.7026, 0.0805, 0.5815], ["O", 0.3959, 0.6593, 0.5615], ["Al", 0.0776, 0.5222, 0.5487], ["O", 0.8549, 0.7986, 0.6999], ["O", 0.5111, 0.4312, 0.518], ["O", 0.6909, 0.3519, 0.7671], ["O", 0.8796, 0.9502, 0.4839], ["Y", 0.1657, 0.7565, 0.0218], ["O", 0.398, 0.3685, 0.9688], ["O", 0.344, 0.3943, 0.304], ["Y", 0.4817, 0.6756, 0.0106], ["O", 0.5317, 0.7412, 0.1829], ["O", 0.4829, 0.1609, 0.4844], ["O", 0.6363, 0.4752, 0.2824], ["O", 0.5205, 0.9091, 0.6795], ["O", 0.8847, 0.2077, 0.6768]]}, "structure_after_r2scan": {"lattice_angstrom": [[11.466, -0.083, -0.104], [-0.083, 11.238, -0.035], [-0.104, -0.035, 11.176]], "sites_fractional": [["O", 0.16, 0.5007, 0.4144], ["Y", 0.1229, 0.2997, 0.3511], ["Y", 0.0945, 0.2192, 0.9833], ["O", 0.9953, 0.1047, 0.114], ["Y", 0.5693, 0.959, 0.4987], ["O", 0.932, 0.341, 0.328], ["Y", 0.7967, 0.2257, 0.8618], ["Y", 0.8361, 0.1885, 0.451], ["O", 0.7136, 0.2324, 0.0379], ["Y", 0.325, 0.4482, 0.5458], ["Y", 0.2313, 0.5401, 0.2251], ["O", 0.6145, 0.5437, 0.9592], ["O", 0.2703, 0.9145, 0.1346], ["O", 0.0242, 0.8538, 0.1403], ["O", 0.0264, 0.6692, 0.5391], ["Y", 0.9438, 0.5197, 0.9865], ["O", 0.1542, 0.3446, 0.1498], ["O", 0.8585, 0.7089, 0.0216], ["Y", 0.597, 0.2327, 0.63], ["O", 0.5687, 0.9607, 0.2942], ["O", 0.2672, 0.1193, 0.9914], ["Y", 0.4005, 0.8512, 0.268], ["O", 0.6617, 0.7878, 0.445], ["O", 0.2507, 0.1435, 0.2957], ["O", 0.7737, 0.0216, 0.8583], ["O", 0.7595, 0.9499, 0.1179], ["O", 0.4048, 0.613, 0.8282], ["O", 0.1708, 0.3118, 0.8336], ["O", 0.0223, 0.1267, 0.3884], ["Y", 0.2222, 0.7537, 0.4819], ["Y", 0.8174, 0.4441, 0.6424], ["Y", 0.12, 0.0069, 0.2333], ["O", 0.3714, 0.9108, 0.4556], ["O", 0.7828, 0.5735, 0.4985], ["O", 0.2057, 0.8087, 0.6766], ["O", 0.5871, 0.7907, 0.8917], ["Y", 0.9157, 0.9526, 0.9977], ["O", 0.1831, 0.5365, 0.6637], ["Y", 0.1657, 0.9703, 0.7837], ["Y", 0.3385, 0.2678, 0.1543], ["O", 0.8546, 0.705, 0.2873], ["O", 0.6424, 0.6101, 0.6913], ["O", 0.2123, 0.275, 0.5251], ["Y", 0.2599, 0.4898, 0.867], ["Al", 0.9417, 0.7218, 0.1598], ["O", 0.8852, 0.5622, 0.7986], ["Y", 0.3044, 0.0974, 0.4974], ["Y", 0.8664, 0.0072, 0.686], ["Y", 0.5493, 0.3252, 0.3699], ["O", 0.0564, 0.0369, 0.6238], ["Y", 0.3638, 0.2225, 0.8368], ["Y", 0.0832, 0.2417, 0.6725], ["O", 0.1263, 0.9106, 0.407], ["Y", 0.5403, 0.4787, 0.7846], ["O", 0.0533, 0.8418, 0.8864], ["O", 0.5227, 0.2561, 0.1878], ["Y", 0.8526, 0.7563, 0.5002], ["Y", 0.6263, 0.0901, 0.1554], ["O", 0.9915, 0.4, 0.5758], ["O", 0.0145, 0.0849, 0.8587], ["O", 0.4875, 0.0152, 0.0274], ["O", 0.8155, 0.4489, 0.1286], ["Y", 0.7462, 0.6993, 0.8377], ["Y", 0.6903, 0.817, 0.2397], ["O", 0.1068, 0.5997, 0.9041], ["O", 0.541, 0.1644, 0.8015], ["Al", 0.0256, 0.9981, 0.4763], ["O", 0.382, 0.38, 0.727], ["Y", 0.82, 0.499, 0.3207], ["Y", 0.0409, 0.6955, 0.7475], ["Y", 0.6274, 0.403, 0.094], ["Al", 0.3401, 0.9828, 0.013], ["Y", 0.873, 0.257, 0.1586], ["Y", 0.395, 0.7716, 0.7207], ["O", 0.3008, 0.6165, 0.0556], ["O", 0.0512, 0.6136, 0.1451], ["O", 0.314, 0.8771, 0.8977], ["O", 0.7195, 0.3268, 0.5], ["Y", 0.5844, 0.611, 0.5041], ["O", 0.9344, 0.3211, 0.9641], ["O", 0.2751, 0.1077, 0.6992], ["Y", 0.5835, 0.9809, 0.8534], ["O", 0.2764, 0.7097, 0.3035], ["O", 0.7412, 0.1863, 0.286], ["O", 0.705, 0.0788, 0.5828], ["O", 0.395, 0.6557, 0.5516], ["Al", 0.0798, 0.5218, 0.5447], ["O", 0.8607, 0.8016, 0.7012], ["O", 0.5156, 0.4277, 0.5395], ["O", 0.6925, 0.3569, 0.7642], ["O", 0.8807, 0.9531, 0.4839], ["Y", 0.1647, 0.7534, 0.0267], ["O", 0.3908, 0.3653, 0.9838], ["O", 0.3545, 0.3961, 0.3122], ["Y", 0.4826, 0.676, 0.0045], ["O", 0.5289, 0.7379, 0.1834], ["O", 0.4826, 0.1584, 0.4856], ["O", 0.6329, 0.4785, 0.2869], ["O", 0.5183, 0.912, 0.6808], ["O", 0.8851, 0.2145, 0.6788]]}, "run_times": ["r²SCAN and HSE06 on the channel's crystal in our DFT code (8 atoms): 26 s on 16 vCPUs (Intel Xeon).", "melt, quench and vibrations of the glass with PET-MAD, 6 runs (100 atoms): 1,407 to 1,757 s each on 4 vCPUs (AMD EPYC).", "r²SCAN relaxation of the glass in our DFT code, 6 runs (100 atoms): 154 to 314 s each on 16 vCPUs (AMD EPYC).", "levels of the glass in our DFT code, once with HSE06 and twice with dielectric-dependent PBE0, 6 runs (100 atoms): 286 to 358 s each on 16 vCPUs (AMD EPYC, Intel Xeon).", "melt and quench of the insulator on the channel with PET-MAD, 10 runs (214 atoms): 982 to 1,627 s each on 16 vCPUs (AMD EPYC).", "r²SCAN relaxation of the stack in our DFT code, 10 runs (214 atoms): 129 to 300 s each on 16 vCPUs (AMD EPYC, Intel Xeon)."]}